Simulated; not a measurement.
{"formula": "KLaFe(CN)6", "space_group": "P-31c", "property": "lattice thermal conductivity", "of": {"temperature_K": 300}, "method": {"name": "the phonons' Boltzmann equation with three-phonon, four-phonon and isotope scattering, and wave-like tunnelling between branches, on forces from r²SCAN", "program": "The DFT code, phono3py 4.13 and FourPhonon 1.3, with our own scripts for the force constants", "known_error": "In our tests near 300 K, some in PBEsol, crystals that were too anharmonic for this method or had imaginary modes came out at 0.3 to 4 times the measured value."}, "notes": ["Wavevectors q are in the reciprocal axes of the conventional cell.", "The remaining notes are on the crystal's structure and ground state.", "The gap in r²SCAN is typically 20 to 30% too narrow, by our tests."], "caution": "Some of these results are doubtful; see the notes after them.", "values": {"conductivity_W_per_m_K": null}, "structure": {"cell": {"a": 7.164, "c": 12.322}, "sites": [["K", "2c", "1/3", "2/3", 0.25], ["La", "2d", "2/3", "1/3", 0.25], ["Fe", "2b", 0, 0, 0], ["C", "12i", 0.0225, 0.2246, 0.5871], ["N", "12i", 0.038, 0.3666, 0.6411]], "relaxed_in": "r²SCAN", "starting_structure": "a measured one from the Crystallography Open Database"}, "ground_state": {"method": "r²SCAN", "program": "dft", "energy_above_hull_meV_per_atom": 131, "magnetic_order": "none"}, "notes_on_the_results": {"notes": ["The conductivity isn't settled, since the calculation gives its phonons a mean width of 13.2% of their frequencies, which is too wide for the method, whose limit is 8%. That width may be the method's error, since the crystal has stiff bonds, with phonons up to 2157 cm⁻¹, and where such bonds swing, as in a molecular ion, this method can overstate four-phonon scattering. Without four-phonon scattering, whose calculated rates are unsure once they are so high, the mean width would be 3.8%. The fitted force constants give no imaginary phonon.", "The solution itself came to 0.81 W/(m K), as a mean over directions. That and the figures below may be far off, and count as no values. In our tests, crystals that were too anharmonic mostly came out at 0.4 to 0.9 times their measured conductivities, but CuI at 4 times. The force constants were fitted to the forces in 48 randomly displaced supercells, with Born charges found by perturbation theory with r²SCAN.", "By direction, the solution came to 0.75 W/(m K) in the plane of a and b, and 0.93 along c.", "The heat capacity is 1.59 MJ/(m³ K). In displacements as large as classical thermal motion's, the cubic forces are 16% of the harmonic ones. The strongest bonds set that figure, which says little of a loosely held atom. Over all the modes, most of which carry little heat, the phonons' widths are on average 13.2% of their frequencies, and would be 3.8% without four-phonon scattering. Four-phonon collisions make 56% of the scattering of those that carry the heat.", "Half of the heat is carried by phonons below 31 cm⁻¹, and nine tenths below 88, in a spectrum that reaches 2157 and whose widest gap runs from 642 to 2060. Half is carried by free paths of over 13 nm, in modes that hold 0.50% of the heat capacity. Half is carried by phonons that are faster than 1.9 km/s, and half by those that live longer than 4.7 ps. These medians follow whichever modes still carry the heat, so more scattering can raise them.", "By frequency, in steps of 20 cm⁻¹ from zero, the shares of the heat are 8, 61, 15, 5, 3, 3 and 1%, with 4% above 140. By branch, counted from the lowest at each wavevector, the first 6 carry 36, 22, 12, 5, 6 and 3%, and the other 84 together 15%.", "These are the 8 modes with the largest shares of the heat on this mesh of 147 wavevectors, each with its number of equivalent wavevectors, its frequency, speed and lifetime, and their joint share: branch 1 at q = (1/7, 0, 1/3), ×12, 22 cm⁻¹, 1.9 km/s, 14 ps, 12.5%; branch 3 at q = (1/7, 0, 0), ×6, 32 cm⁻¹, 3.9 km/s, 4.7 ps, 8.6%; branch 2 at q = (1/7, 0, 1/3), ×12, 30 cm⁻¹, 2.2 km/s, 6.9 ps, 8.5%; branch 1 at q = (1/7, 0, 0), ×6, 15 cm⁻¹, 2.0 km/s, 16 ps, 7.5%; branch 2 at q = (1/7, 0, 0), ×6, 21 cm⁻¹, 2.6 km/s, 6.2 ps, 4.9%; branch 1 at q = (0, 0, 1/3), ×2, 27 cm⁻¹, 2.8 km/s, 9.4 ps, 4.1%; branch 2 at q = (0, 0, 1/3), ×2, 27 cm⁻¹, 2.8 km/s, 9.4 ps, 4.1%; branch 1 at q = (2/7, 0, 1/3), ×12, 35 cm⁻¹, 2.0 km/s, 4.2 ps, 3.1%. The modes nearest Γ also stand for the longer waves that the mesh misses, so their shares, and those of the lowest frequencies, depend on the mesh. The four-phonon rates are sampled at random, so the lifetime and share of a mode that is scattered mostly that way can be far off.", "It would be 80% higher without four-phonon scattering, the same with one isotope of each element, and the same by relaxation times. Tunnelling between modes gives 48% of it, or 0.39 W/(m K), which is left out of the shares of the heat above. Our own correction for the longest sound waves, which phono3py's mesh samples poorly, gives 11% of the conductivity. In grains of 100 nm, whose walls scatter every phonon, it is 0.75 W/(m K), or 93% as much. That includes 0.39 W/(m K) of tunnelling, which was calculated again with the walls' scattering added to the modes' widths. Of the heat in those grains, tunnelling aside, half is carried below 32 cm⁻¹ and nine tenths below 97, and the lowest three branches carry 66%. With tunnelling, the conductivity within such a grain is 0.71 W/(m K) along a, 0.71 along b and 0.84 along c. Tunnelling isn't calculated again for the mean values without four-phonon scattering and with one isotope of each element, but is held at 0.39 W/(m K).", "By the fitted force constants, the lowest optical mode at Γ is 28 cm⁻¹, with 45% of its kinetic energy on La, 33% on K and 16% on N; and the lowest mode of the waves that double the cell, at M, is 37 cm⁻¹, with 40% of its kinetic energy on La, 19% on N, 19% on K and 13% on C. Under 40 cm⁻¹ the fit can be off by tens of cm⁻¹, and can hide a weak instability. A mode can be low because its atoms are heavy, so these shares needn't show which atom is held most loosely.", "At 300 K its phonons are strongly damped. Heat then also shifts their frequencies, which is left out, and can change the value by a third or more. The widths and the four-phonon share may be too high, and the conductivity too low, since the crystal has stiff bonds, with phonons up to 2157 cm⁻¹, and where such bonds swing, as in a molecular ion, this method can overstate four-phonon scattering.", "A separate calculation of its harmonic spectrum, by frozen waves, found no imaginary mode at its own wavevectors."]}, "run_times": {"this_property": ["Drawing of randomly displaced supercells: 2 s on 4 vCPUs (AMD EPYC).", "r²SCAN single point, 50 runs: from 9 s (90 atoms, 2 k-points) to 34 s (150 atoms, 4 k-points) on 16 vCPUs (AMD EPYC), summing to 12 min.", "r²SCAN single point, 2 runs (90 atoms, 1 k-point): 19 to 20 s each on 4 vCPUs (AMD EPYC).", "r²SCAN DFPT permittivity and Born charges with their ground state (30 atoms, 32 k-points, further k-points of its own for the field's response): 17 s on 16 vCPUs (AMD EPYC).", "phono3py and FourPhonon, phonon Boltzmann transport with three-phonon scattering and randomly sampled four-phonon processes, after a fit of force constants to given forces (30 atoms, 147 three-phonon q-points): 2.9 min on 16 vCPUs (Intel Xeon).", "Together these used 4.2 vCPU-hours."]}}